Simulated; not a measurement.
{"title": "H₂O breaking the Si–O back bond of (*O)₃SiCl, on α-cristobalite SiO₂(101) with 4.9 single silanols per nm²", "sort": "cleavage of a back bond", "process": "chemical etching, by neutral molecules or atoms in a vacuum, with no ions, light or solvent", "equation": "(*O)₃SiCl + H₂O(g) → (*O)₂SiCl(OH) + *OH", "notation": "A star marks an atom that is bound to the rest of the solid, a dot a dangling bond, and (g) one molecule or atom in the gas.", "surface": "α-cristobalite SiO₂(101) with 4.9 single silanols per nm². On the reacting Si atom, Cl took the place of OH.", "molecules": ["H₂O, water"], "series": [{"series": "A molecule breaks one of a surface atom's bonds (the proton's relay: none; the surface: α-cristobalite SiO₂(101) with 4.9 single silanols per nm²; the site: 1; the bond: to *O (a back bond); the atom's end groups: Cl; the atom's bonds to the solid: 3)", "what_changes": "the etchant", "here": "H₂O"}, {"series": "A molecule breaks one of a surface atom's bonds (the etchant: H₂O; the proton's relay: none; the surface: α-cristobalite SiO₂(101) with 4.9 single silanols per nm²; the site: 1; the bond: to *O (a back bond); the atom's bonds to the solid: 3)", "what_changes": "the atom's end groups", "here": "Cl"}, {"series": "A molecule breaks one of a surface atom's bonds (the etchant: H₂O; the proton's relay: none; the atom's end groups: Cl; the atom's bonds to the solid: 3; the kind of bond: one to the solid)", "what_changes": "the surface and its site, and where an atom has unlike bonds the one that breaks", "here": "α-cristobalite SiO₂(101) with 4.9 single silanols per nm²; site 1; (*O)₃SiCl; bond to *O (a back bond)"}], "method": {"slab": "The slab was cut from the bulk crystal, with two sheets of tetrahedra. Its lowest layers are held at the bulk's places, and their cut bonds are capped with H. Its top was annealed with the learned potential PET-MAD-S 1.6, and r²SCAN+rVV10 then chose among several forms. For this record DFT relaxed all but the 40 held atoms of the slab's 111 (Si₃₂H₁₅O₆₃Cl), in a periodic cell of 12.86 by 12.86 Å at 99° (1.63 nm²) that is 25 Å high. The cell's sides and the held atoms' places were set beforehand, with our DFT code, another plane-wave PAW code.", "dft": "Plane-wave PAW DFT in VASP 6.6.1, with a cutoff of 500 eV, the Γ point alone, Gaussian smearing of 0.01 eV and a dipole correction. Each gas is one molecule in a box, at the same cutoff. The PAW datasets are VASP's Cl_h, H_GW, O_GW_new and Si, whose projectors are applied in real space on slabs. Structures were converged on r²SCAN+rVV10's own forces, to 0.03 eV/Å unless a doubt says otherwise, by our optimiser, in which a learned potential only chooses the next point. Each energy is then a single point from a fresh start, with its total moment held at a whole number. Where a closed shell on a slab had orbitals that polarise easily, or a narrow gap, a start with opposed moments was tried too, and a triplet if that won, if the gap was narrow or, in r²SCAN+rVV10, if one atom had filled and empty levels close together. A molecule with a small gap was tried at other total moments. Other methods began from r²SCAN+rVV10's moments, and on a slab kept an open shell's total. The lowest state is given, and that search can miss a lower one. The values in HSE06-D3(BJ), rev-vdW-DF2 and RPBE are such single points on r²SCAN+rVV10's structures, and not those methods' own minima or saddles. RPBE has no dispersion term, so can put a state that dispersion binds, as it does a large adsorbed molecule, far too high. Short launches in RPBE start each run, seed its spins, and print the charges of r²SCAN+rVV10's orbitals, which they then hold still. Their energies and forces, of which VASP can warn, aren't used. HSE06's exact exchange is on VASP's coarser grid (PRECFOCK = Fast), which by an estimate puts about 1% of such cases off by 0.02 to 0.05 eV, or over 10% of a small value.", "search": "Paths were searched with the potential PET-MAD (PET-MAD-S 1.6, learned from r²SCAN without spin), with D3(BJ) added. From 3 choices of reacting atoms it relaxed 196 poses with the bonds half made, tried to climb from 25 of them to saddles, and drove the bonds from 16 other starts, and found 38 paths, repeats included. 9 of the lowest paths were then tried in DFT. The record gives one that runs downhill from the gas if there is one, and otherwise the lowest, preferring those without side reactions. Each saddle has a negative curvature in DFT, and was followed down on both sides. A lower path, or another reaction altogether, may exist. Any barrier between the gas and the path's start wasn't searched for in DFT. Beside those counts, a second search from 35 new starts, with another learned potential, offered DFT two further paths. The lowest product was also sought by a second search, from new starts. DFT also relaxed an adsorbed form that an earlier search had met on this surface, for this step or another. That gave the adsorbed complex, in which the gas lies 5.4 Å from the nearest of the surface's reacting atoms.", "clusters": "A value “on a cluster” is the slab's in HSE06-D3(BJ), plus the named method's less HSE06-D3(BJ)'s on H7ClO4Si2, which is cut from each structure around the reacting atoms, with H on its 5 cut bonds. A gas is its own cluster. Those runs are PySCF's, all-electron and scalar-relativistic (X2C), with density fitting and no counterpoise correction. The functionals are in x2c-TZVPPall with added diffuse functions, and the VV10 and rVV10 terms are evaluated on densities that were converged without them. CCSD(T) is on restricted Hartree–Fock orbitals in x2c-TZVPPall, with a frozen core, and without the empty natural orbitals that MP2 and HSE06 hardly fill. MP2 adds those orbitals and the step to x2c-QZVPPall with diffuse functions, without extrapolating. Whatever the cluster leaves out, such as most of a molecule's binding by dispersion, stays the hybrid's. As a test of the cut, the change from r²SCAN+rVV10 to HSE06-D3(BJ) in the barrier differs by 0.00 eV between cluster and slab, or 0% of that value. In six steps of deposition, ωB97M-V's values on a cluster lay a mean 0.07 eV (6%) from its values on the whole slab in our DFT code, mostly binding more, and 0.19 eV (25%) for one adsorption.", "zero_point_terms": "They are harmonic, from the vibrations of 9 atoms at and around the reacting bonds, with all the others held. DFT's are from central differences of 0.03 Å, which soften the turning of an X–H, so that a free H₂'s or HF's reads up to about 200i cm⁻¹. "}, "known_errors": ["Where 17 saddles from the same search were set against experiments, mostly for small molecules on silicon and metals, r²SCAN+rVV10's energy from the gas was off by 0.38 eV on average (70% of their mean size), and too low in 16. Against seven measured activation energies of eliminations from silanes, halodisilanes and germanes in the gas, r²SCAN+rVV10 with zero-point terms was off by 0.18 eV on average (8%), and missed our mark on the changes between like reactions (0.28 eV off, or about 100% of their mean size). On those molecules ωB97M-V (7%) and CCSD(T) (5%) met our marks. The highest step of one atom's removal didn't predict the measured activation energies of eight whole etches of Si and SiO₂, and missed our mark. Three of those, all by halogens or their atoms, had a stage for which no path to a stable product was found, and the other five were off by 0.8 eV on average (about 80%). These checks, and any counts of repeated searches, are from calculations in our DFT code, another code. The quickest 26 of 28 steps that were searched afresh in both codes had the same sort of outcome, though in one a search found only a part of the path. Their r²SCAN+rVV10 barriers and other energies differed by a mean 0.018 eV (under 2%), and by at most 0.05 eV but for two reaction energies (0.13 and 0.28 eV), whose searches probably found different products. The other 2 weren't compared.", "In a random 44 steps with a whole barrier, a harder search from another seed moved that by a mean 0.04 eV (3%), and lowered no highest saddle by over 0.05 eV, but in two it found only a barrier 0.3 or 0.5 eV (5 or 48%) higher. Of eight with a partial or stray path, it lowered one by 1.05 eV (75% of those barriers' mean). Of 11 with no barrier, it gave a saddle in one. ", "Energies are electronic ones, extrapolated to no smearing, with no zero-point, thermal or entropy terms and no spin–orbit coupling. They hold for this slab and coverage, and the slab's size wasn't varied for this case."], "doubts": ["Some of these results are doubtful; see the notes after them."], "reacting_bonds": {"mechanism_searched": "The reacting Si atom gains OH, and the O atom from which it parts gains H.", "site_and_mechanism": "directly", "bonds_to_form": ["Si81–O112", "O57–H113"], "bonds_to_break": ["O112–H113", "Si81–O57"]}, "outcome": "One saddle was found on the path.", "values": [{"quantity": "barrier", "definition": "The energy of the saddle less that of the adsorbed complex. The path itself starts 0.98 eV above the latter, and no barrier between those two was calculated.", "eV": {"r²SCAN+rVV10": 1.78, "CCSD(T) on a cluster": 2.06, "HSE06-D3(BJ)": 1.89, "rev-vdW-DF2": 1.7, "RPBE": 1.91, "ωB97M-V on a cluster": 1.92}, "agreement": "The slab's 3 methods with dispersion span 0.19 eV, or 11% of r²SCAN+rVV10's value.", "zero_point_term_to_add_eV": {"r²SCAN+rVV10": -0.1}}, {"quantity": "saddle's energy from the gas", "definition": "The energy of the saddle less that of the reactants apart. It's negative where the saddle lies below the gas's level.", "eV": {"r²SCAN+rVV10": 1.03, "CCSD(T) on a cluster": 1.33, "HSE06-D3(BJ)": 1.15, "rev-vdW-DF2": 1.01, "RPBE": 1.51, "ωB97M-V on a cluster": 1.19}, "agreement": "The slab's 3 methods with dispersion agree on the sign, and span 0.14 eV, or 14% of r²SCAN+rVV10's value. RPBE, without dispersion, has the same sign as r²SCAN+rVV10.", "zero_point_term_to_add_eV": {"r²SCAN+rVV10": 0.0}}, {"quantity": "reverse barrier", "definition": "The energy of the saddle less that of the path's end.", "eV": {"r²SCAN+rVV10": 1.14, "CCSD(T) on a cluster": 1.26, "HSE06-D3(BJ)": 1.14, "rev-vdW-DF2": 1.04, "RPBE": 1.16, "ωB97M-V on a cluster": 1.19}, "agreement": "The slab's 3 methods with dispersion span 0.10 eV, or 9% of r²SCAN+rVV10's value.", "zero_point_term_to_add_eV": {"r²SCAN+rVV10": -0.1}}, {"quantity": "adsorption energy", "definition": "The energy of the adsorbed complex less that of the reactants apart. It's negative where the gas binds, before it reacts. Only places near the reacting sites were searched.", "eV": {"r²SCAN+rVV10": -0.76, "CCSD(T) on a cluster": -0.73, "HSE06-D3(BJ)": -0.74, "rev-vdW-DF2": -0.7, "RPBE": -0.4, "ωB97M-V on a cluster": -0.73}, "agreement": "The slab's 3 methods with dispersion agree on the sign, and span 0.06 eV, or 8% of r²SCAN+rVV10's value. RPBE, without dispersion, has the same sign as r²SCAN+rVV10.", "zero_point_term_to_add_eV": {"r²SCAN+rVV10": 0.11}}, {"quantity": "reaction energy", "definition": "The energy of the path's end less that of the reactants apart. It's negative where the step releases energy. The product is the minimum in which this path ends, and may not be the lowest.", "eV": {"r²SCAN+rVV10": -0.11, "CCSD(T) on a cluster": 0.07, "HSE06-D3(BJ)": 0.01, "rev-vdW-DF2": -0.04, "RPBE": 0.35, "ωB97M-V on a cluster": 0.0}, "agreement": "The slab's 3 methods with dispersion lie on both sides of zero, and span 0.12 eV, or 109% of r²SCAN+rVV10's value. RPBE, without dispersion, has the opposite sign to r²SCAN+rVV10. CCSD(T) on a cluster has the opposite sign to r²SCAN+rVV10.", "zero_point_term_to_add_eV": {"r²SCAN+rVV10": 0.1}}, {"quantity": "reaction energy to the lowest product found", "definition": "The same equation's energy, to the lowest product of a separate search over sites and conformers, which a learned potential proposed and DFT relaxed. No path to that product was calculated. This case's series take this value. Its route or site: directly. In it O57 is bonded to H113 and Si53; Si81 is bonded to O85, O78, O112 and Cl111; O112 is bonded to H114 and Si81; H113 is bonded to O57.", "eV": {"r²SCAN+rVV10": -0.2, "HSE06-D3(BJ)": -0.07, "rev-vdW-DF2": -0.13, "RPBE": 0.27}, "agreement": "The slab's 3 methods with dispersion agree on the sign, and span 0.13 eV, or 65% of r²SCAN+rVV10's value. RPBE, without dispersion, has the opposite sign to r²SCAN+rVV10."}], "rate_constants": {"about": "log₁₀ of rates in s⁻¹ over one saddle at one site, by harmonic transition-state theory. Each takes its method's energies, and r²SCAN+rVV10's quantum vibrations of the atoms that the zero-point terms cover, with those under 50 cm⁻¹ raised to that. The spread is that of the methods with dispersion. It isn't the whole error, since tunnelling, other paths, anharmonic motion and the other atoms' entropy are left out. None is given where a barrier is too low for the theory, or from a molecule that the method binds by under 3kT. They haven't been checked against measurements, and aren't rates of growth or etching.", "tables": [{"of": "From the gas over the saddle. It's for a free site and an ideal gas at 1 Torr, and holds while adsorbed molecules mostly desorb again. None is given where they would mostly fill the site.", "rates": [{"celsius": 25, "log10_per_second": {"r²SCAN+rVV10": null, "CCSD(T) on a cluster": null, "HSE06-D3(BJ)": null, "rev-vdW-DF2": -14.7, "RPBE": -23.2, "ωB97M-V on a cluster": null}}, {"celsius": 250, "log10_per_second": {"r²SCAN+rVV10": -7.8, "CCSD(T) on a cluster": -10.6, "HSE06-D3(BJ)": -8.9, "rev-vdW-DF2": -7.5, "RPBE": -12.4, "ωB97M-V on a cluster": -9.3}, "spread_in_decades": 3.1}, {"celsius": 600, "log10_per_second": {"r²SCAN+rVV10": -3.7, "CCSD(T) on a cluster": -5.5, "HSE06-D3(BJ)": -4.5, "rev-vdW-DF2": -3.6, "RPBE": -6.5, "ωB97M-V on a cluster": -4.7}, "spread_in_decades": 1.9}]}, {"of": "From the adsorbed complex over the saddle. The molecule can desorb instead, so this doesn't rank gases by how readily they react.", "rates": [{"celsius": 25, "log10_per_second": {"r²SCAN+rVV10": -15.9, "CCSD(T) on a cluster": -20.6, "HSE06-D3(BJ)": -17.7, "rev-vdW-DF2": -14.6, "RPBE": -18.1, "ωB97M-V on a cluster": -18.3}, "spread_in_decades": 6.0}, {"celsius": 250, "log10_per_second": {"r²SCAN+rVV10": -3.7, "CCSD(T) on a cluster": -6.4, "HSE06-D3(BJ)": -4.7, "rev-vdW-DF2": -3.0, "RPBE": -4.9, "ωB97M-V on a cluster": -5.1}, "spread_in_decades": 3.4}, {"celsius": 600, "log10_per_second": {"r²SCAN+rVV10": 2.8, "CCSD(T) on a cluster": 1.2, "HSE06-D3(BJ)": 2.1, "rev-vdW-DF2": 3.2, "RPBE": 2.0, "ωB97M-V on a cluster": 1.9}, "spread_in_decades": 2.0}]}, {"of": "Backwards from the path's end over the saddle.", "rates": [{"celsius": 25, "log10_per_second": {"r²SCAN+rVV10": -5.2, "CCSD(T) on a cluster": -7.1, "HSE06-D3(BJ)": -5.2, "rev-vdW-DF2": -3.5, "RPBE": -5.4, "ωB97M-V on a cluster": -6.0}, "spread_in_decades": 3.6}, {"celsius": 250, "log10_per_second": {"r²SCAN+rVV10": 2.5, "CCSD(T) on a cluster": 1.4, "HSE06-D3(BJ)": 2.4, "rev-vdW-DF2": 3.4, "RPBE": 2.3, "ωB97M-V on a cluster": 2.0}, "spread_in_decades": 2.0}, {"celsius": 600, "log10_per_second": {"r²SCAN+rVV10": 6.5, "CCSD(T) on a cluster": 5.9, "HSE06-D3(BJ)": 6.5, "rev-vdW-DF2": 7.1, "RPBE": 6.5, "ωB97M-V on a cluster": 6.3}, "spread_in_decades": 1.2}]}]}, "states": {"about": "All of these are r²SCAN+rVV10's, unless a key names another method. An atom's number is its place in the cell, and a bonded neighbour is any atom within about 1.3 times the sum of the covalent radii, which at a saddle can be a mere contact. Energies count from the surface before the step, with any arriving gas far away. An imaginary wavenumber is from DFT's curvature along a direction that the optimiser's model gave, so its size is roughly a lower limit. Stiff vibrations are the harmonic ones above 1300 cm⁻¹, of the atoms around the reacting bonds alone. A slab's gap and edges are those of the whole thin slab at its k-points, surface states and underside included, so they aren't the material's own. Where a molecule has no bound empty level, its LUMO is a state of its box. The dipole is the whole cell's, and is positive where its positive end is on top. Bader's charges are from VASP's smooth valence density, in basins that critic2 found, and in tests lay up to 0.23 e from those of our DFT code (about 6% of Si's, and 10% of H's). ", "in_order": [{"state": "the surface before the step", "is": "a minimum", "lengths_Å": {"Si81–O57": 1.61}, "bonded_neighbours_Å": {"O57": "Si81 1.61, Si53 1.62", "Si81": "O85 1.61, O78 1.61, O57 1.61, Cl111 2.04"}, "bader_charges_e": {"O57": -1.63, "Si81": 3.18}, "gap_eV": {"r²SCAN+rVV10": 6.64, "HSE06-D3(BJ)": 7.7}, "band_edges_from_the_vacuum_eV": {"r²SCAN+rVV10": {"highest_filled": -8.23, "lowest_empty": -1.58}, "HSE06-D3(BJ)": {"highest_filled": -9.13, "lowest_empty": -1.43}}, "dipole_e_Å": -0.14, "angles_deg": {"Si81–O57–Si53": 141}}, {"state": "the arriving gas", "is": "a molecule of H₂O", "lengths_Å": {"O112–H113": 0.96}, "stiff_vibrations_per_cm": [1629, 3778, 3882], "bonded_neighbours_Å": {"O112": "H113 0.96, H114 0.96", "H113": "O112 0.96"}, "bader_charges_e": {"O112": -1.25, "H113": 0.62}, "homo_lumo_gap_eV": {"r²SCAN+rVV10": 7.19, "HSE06-D3(BJ)": 7.95}}, {"state": "the adsorbed complex", "is": "a minimum off the path, the lowest that was found with the gas whole, which may lie at another site", "energy_eV": -0.76, "lengths_Å": {"O112–H113": 0.98, "O112–H108": 1.8, "H113–O98": 1.8}, "stiff_vibrations_per_cm": [1648, 3428, 3834], "bonded_neighbours_Å": {"O98": "H102 0.97, Si74 1.64", "H108": "O105 0.97", "O112": "H114 0.96, H113 0.98", "H113": "O112 0.98"}, "bader_charges_e": {"O98": -1.47, "H108": 0.69, "O112": -1.31, "H113": 0.68, "sum over the atoms from the gas": 0.03}, "gap_eV": {"r²SCAN+rVV10": 6.56, "HSE06-D3(BJ)": 7.57}, "dipole_e_Å": 0.14}, {"state": "the path's start", "is": "a minimum", "energy_eV": 0.22, "lengths_Å": {"Si81–O112": 1.8, "O57–H113": 2.53, "O112–H113": 1.01, "Si81–O57": 1.69}}, {"state": "the saddle", "is": "a saddle", "energy_eV": 1.03, "lengths_Å": {"Si81–O112": 1.75, "O57–H113": 1.31, "O112–H113": 1.14, "Si81–O57": 2.02}, "angles_deg": {"H113–O112–Si81": 85, "O57–Si81–O112": 72, "O112–H113–O57": 131, "Si81–O57–H113": 71}, "imaginary_wavenumber_per_cm": 829, "stiff_vibrations_per_cm": [1338, 2001, 3533], "bonded_neighbours_Å": {"O57": "Si53 1.62, Si81 2.02", "Si81": "O78 1.61, O85 1.61, O112 1.75, O57 2.02, Cl111 2.14", "O112": "H114 0.98, H113 1.14, Si81 1.75", "H113": "O112 1.14"}, "bader_charges_e": {"O57": -1.54, "Si81": 3.19, "O112": -1.42, "H113": 0.66, "sum over the atoms from the gas": -0.06}, "gap_eV": {"r²SCAN+rVV10": 6.14, "HSE06-D3(BJ)": 6.98}, "dipole_e_Å": 0.01}, {"state": "the path's end", "is": "a minimum", "energy_eV": -0.11, "lengths_Å": {"Si81–O112": 1.63, "O57–H113": 0.98, "O112–H113": 1.81, "Si81–O57": 3.03}, "stiff_vibrations_per_cm": [3531, 3685], "bonded_neighbours_Å": {"O57": "H113 0.98, Si53 1.61", "Si81": "O85 1.60, O78 1.60, O112 1.63, Cl111 2.05", "O112": "H114 0.97, Si81 1.63", "H113": "O57 0.98"}, "bader_charges_e": {"O57": -1.51, "Si81": 3.18, "O112": -1.47, "H113": 0.69, "sum over the atoms from the gas": -0.09}, "gap_eV": {"r²SCAN+rVV10": 6.42, "HSE06-D3(BJ)": 7.43}, "dipole_e_Å": 0.16}]}, "structures": {"about": "Positions in Å of the reacting groups and the atoms that hold them, with the vacuum along +z. The minima and saddles are r²SCAN+rVV10's. The slab is periodic in its plane, so two bonded atoms may be printed a cell apart.", "the path's start": "Si53 6.25 9.97 11.26; O57 5.25 11.12 11.73; O78 3.66 12.95 12.40; Si81 5.01 12.25 12.96; O85 6.39 13.10 12.83; Cl111 4.56 13.34 14.99; O112 4.90 10.87 14.10; H113 4.96 9.88 13.91; H114 4.62 11.14 15.00", "the saddle": "Si53 6.27 9.94 11.30; O57 5.20 11.02 11.85; O78 3.73 13.17 12.34; Si81 4.96 12.54 13.16; O85 6.44 13.08 12.83; Cl111 4.67 13.68 14.95; O112 4.47 11.07 13.96; H113 4.63 10.58 12.94; H114 3.55 11.07 14.30", "the path's end": "Si53 6.27 9.83 11.25; O57 5.09 10.88 11.57; O78 3.63 13.45 12.40; Si81 4.78 13.21 13.48; O85 6.26 13.38 12.89; Cl111 4.51 14.57 14.98; O112 4.63 11.71 14.11; H113 4.83 10.88 12.51; H114 3.74 11.45 14.38"}, "notes_on_the_results": {"doubts": ["The path's start lies 0.98 eV above the adsorbed complex. No path up to it was converged, so a higher saddle may lie there."]}, "run_times": ["search for the lowest product with the learned potential PET-MAD and D3(BJ) (114 atoms): 545 s on 16 vCPUs (AMD EPYC).", "search for the step's paths with the learned potential PET-MAD and D3(BJ) (114 atoms): 4,513 s on 16 vCPUs (AMD EPYC).", "starts for a second search with the learned potential PET-MAD and D3(BJ) (114 atoms): 390 s on 8 vCPUs (AMD EPYC).", "searches for saddles and their ends with a learned potential, and not DFT (114 atoms): 171 s on one shared H100.", "single points on a second search's paths with the learned potential PET-MAD and D3(BJ) (114 atoms): 91 s on 4 vCPUs (AMD EPYC).", "first guesses at the step's saddles with the learned potential PET-MAD and D3(BJ) (114 atoms): 476 s on 16 vCPUs (AMD EPYC).", "relaxations with a learned potential, and not DFT (114 atoms): 69 s on one shared H100.", "checks of the proposed structures with the learned potential PET-MAD and D3(BJ) (114 atoms): 24 s on 8 vCPUs (AMD EPYC).", "single points of a molecule or a capped cluster in HSE06-D3(BJ), ωB97M-V, r²SCAN+rVV10, in a triple-zeta basis, in PySCF, 5 runs (3 to 14 atoms): 12 to 114 s each on 8 vCPUs (AMD EPYC, Intel Xeon).", "CCSD(T) of a molecule or a capped cluster in a triple-zeta basis, with MP2 in a quadruple-zeta one, in PySCF, 2 runs (3 to 11 atoms): 6 to 133 s each on 8 vCPUs (AMD EPYC).", "CCSD(T) of a molecule or a capped cluster in a triple-zeta basis, with MP2 in a quadruple-zeta one, in PySCF, 3 runs (14 atoms): 172 to 185 s each on 16 vCPUs (AMD EPYC)."]}